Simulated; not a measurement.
{"formula": "Mg3Cr2O8", "space_group": "C222_1", "property": "magnetic ordering temperature, exchange couplings and magnons", "method": {"name": "r²SCAN+U (U = 1 eV on Cr) fit to collinear orders' energies, with a classical Monte Carlo", "program": "The DFT code and UppASD 6.0.2", "known_error": "On oxides and fluorides with a U it was mostly too low, and came within a quarter of the measured ordering temperature for 7 of 9 in our first test but only 1 of 11 in a second, where it gave 0.1 to 2 times the measured one, and it was far too high for a ferromagnetic iodide."}, "notes": ["The couplings are from the energies of collinear orders, with the relaxed crystal held. 23 runs were made, in cells of up to 52 atoms. The k-meshes have 36 to 72 points.", "The Curie–Weiss temperature is much rougher than an ordering temperature, and can have the wrong sign where couplings compete.", "A coupling's neighbours are the number of such pairs that an atom of its first site has, on average.", "With the same couplings, quantum spins S would have mean-field and Curie–Weiss temperatures (S + 1)/S times as large as these classical ones.", "With a U the couplings and magnons may still be too strong. Classical spins order too low, which can hide that in the temperature.", "The remaining notes are on the crystal's structure and ground state.", "The crystal's structure is within 0.1 Å of space group Cmce.", "r²SCAN+U can choose the wrong magnetic order, or give one to a crystal that really has none.", "With a U, an order of the d orbitals can distort a crystal far more than it really does."], "structure": {"cell": {"a": 6.042, "b": 11.382, "c": 8.222}, "sites": [["Mg", "4a", 0.2454, 0, 0], ["Mg", "4b", 0, 0.1376, 0.25], ["Mg", "4b", 0, 0.6334, 0.25], ["Cr", "8c", 0.2492, 0.3788, 0.1202], ["O", "8c", 0.0205, 0.3841, 0.0045], ["O", "8c", 0.0221, 0.1185, 0.5016], ["O", "8c", 0.2448, 0.2484, 0.7276], ["O", "8c", 0.2494, 0.0027, 0.2479]], "relaxed_in": "r²SCAN+U (U = 1 eV on Cr)", "starting_structure": "a guess, made by putting other elements into another crystal's structure, and relaxing or resizing it with learned potentials"}, "values": {"curie_temperature_K": 85, "mean_field_temperature_K": 143, "curie_weiss_temperature_K": 143, "model_keeps_the_order": true, "magnon_bandwidth_meV": 126, "spin_wave_stiffness_meV_Å2": 163, "exchange_stiffness_pJ_per_m": 0.93, "mean_spins_with_what_they_induce_μB": {"Cr": 1.0}, "chief_couplings": [{"pair": "Cr–Cr", "distance_Å": 3.39, "neighbours": 1, "J_meV": 17.6}, {"pair": "Cr–Cr", "distance_Å": 3.69, "neighbours": 1, "J_meV": 4.1}, {"pair": "Cr–Cr", "distance_Å": 3.71, "neighbours": 1, "J_meV": 7.0}, {"pair": "Cr–Cr", "distance_Å": 4.65, "neighbours": 2, "J_meV": 0.9}, {"pair": "Cr–Cr", "distance_Å": 5.05, "neighbours": 2, "J_meV": 1.0}, {"pair": "Cr–Cr", "distance_Å": 5.8, "neighbours": 2, "J_meV": 0.9}, {"pair": "Cr–Cr", "distance_Å": 5.8, "neighbours": 2, "J_meV": 0.7}, {"pair": "Cr–Cr", "distance_Å": 6.04, "neighbours": 2, "J_meV": 0.14}, {"pair": "Cr–Cr", "distance_Å": 6.08, "neighbours": 2, "J_meV": 0.38}, {"pair": "Cr–Cr", "distance_Å": 6.93, "neighbours": 2, "J_meV": 0.1}]}, "ground_state": {"method": "r²SCAN+U", "program": "dft", "energy_above_hull_meV_per_atom": 85, "magnetic_order": "ferromagnetic"}, "notes_on_the_results": {"notes": ["They are fitted to E = −Σ J e·e over pairs of unit vectors, so a positive J favours parallel spins. There are 15 couplings, out to 6.9 Å, which take in those of longer bonds. Of the couplings, 5 are too small to tell from none, and taken as none. The fit misses the energies by 0.10 meV per spin, where those energies span 32 meV per spin.", "All of one atom's couplings add up to: Cr +36.9 meV.", "In the model this order is stable against every small turn, so no spiral, canting or other order lies lower.", "The magnons are from linear spin-wave theory without anisotropy. Their stiffness is the geometric mean of three principal values that run from 130 to 210 meV Å².", "The remaining notes are on the crystal's structure and ground state.", "The crystal's relaxation began in space group Cmce with 26 atoms in the primitive cell, and didn't keep that symmetry.", "In our tests on oxides of tetravalent or pentavalent Cr, so narrow a gap in r²SCAN with a U was typically a quarter of HSE06's. So it may be several times too narrow, though the only one that we could set against measurement was too wide."]}, "run_times": {"this_property": ["r²SCAN+U single point, 23 runs (spin-polarised): from 16 s (26 atoms, 72 k-points) to 95 s (52 atoms, 45 k-points) on 16 vCPUs (AMD EPYC), summing to 16 min.", "UppASD, classical Heisenberg Monte Carlo temperature scan with the model's ground state and spin waves (4 spins and 34 couplings per cell, supercells of some thousands of spins): 19 s on 16 vCPUs (Intel Xeon).", "Together these used 4.2 vCPU-hours."]}}